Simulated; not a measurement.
{"formula": "MgSb4Te7", "space_group": "P-3m1", "property": "lattice thermal conductivity", "of": {"temperature_K": 600}, "method": {"name": "the phonons' Boltzmann equation with three-phonon, four-phonon and isotope scattering, and wave-like tunnelling between branches, on forces from r²SCAN+rVV10", "program": "The DFT code, phono3py 4.13 and FourPhonon 1.3, with our own scripts for the force constants", "known_error": "In our tests near 300 K, some in PBEsol, crystals that were too anharmonic for this method or had imaginary modes came out at 0.3 to 4 times the measured value."}, "notes": ["The crystal is taken as perfectly ordered, and any mixing of its elements on one kind of site, as in a solid solution, would usually lower the conductivity, and greatly if their masses differ widely.", "An element's sites are numbered in the order in which the structure lists them.", "Wavevectors q are in the reciprocal axes of the conventional cell.", "The values leave out spin–orbit coupling.", "The remaining notes are on the crystal's structure and ground state.", "Without spin–orbit coupling, a narrow gap in r²SCAN+rVV10 of a compound of Sb, Te, Hg or Tl can be too wide as well as too narrow.", "With spin–orbit coupling a gap in r²SCAN+rVV10 is usually too narrow, so it needn't be nearer the real one than the gap without."], "caution": "Some of these results are doubtful; see the notes after them.", "values": {"conductivity_W_per_m_K": null}, "structure": {"cell": {"a": 4.283, "c": 24.042}, "sites": [["Mg", "1a", 0, 0, 0], ["Sb", "2d", "1/3", "2/3", 0.1529], ["Sb", "2d", "1/3", "2/3", 0.4178], ["Te", "1b", 0, 0, 0.5], ["Te", "2c", 0, 0, 0.2222], ["Te", "2d", "1/3", "2/3", 0.6527], ["Te", "2d", "1/3", "2/3", 0.9318]], "relaxed_in": "r²SCAN+rVV10", "starting_structure": "a calculated one, made by putting other elements into a structure from the Materials Project or the Crystallography Open Database and relaxing it with the learned potential PET-OMat"}, "ground_state": {"method": "r²SCAN+rVV10", "program": "dft", "energy_above_hull_meV_per_atom": 5, "magnetic_order": "none"}, "notes_on_the_results": {"notes": ["The conductivity isn't settled, since at 600 K the calculated widths of its phonons are on average 8.6% of their frequencies, and we trust this perturbation theory only up to 8%. The fitted force constants give no imaginary phonon.", "Much of the heat would pass by tunnelling between modes, which this method overestimates in a crystal of weakly bound layers, chains or molecules. The solution itself came to 0.72 W/(m K), as a mean over directions. That and the figures below may be far off, and count as no values. In our tests, crystals that were too anharmonic mostly came out at 0.4 to 0.9 times their measured conductivities, but CuI at 4 times. The force constants were fitted to the forces in 90 randomly displaced supercells, with Born charges found by perturbation theory with r²SCAN.", "By direction, the solution came to 0.92 W/(m K) in the plane of a and b, and 0.31 along c. The lowest isn't settled, since much of it is tunnelling between modes, which this method overestimates across weakly bound layers or chains.", "The heat capacity is 1.29 MJ/(m³ K). In displacements as large as classical thermal motion's, the cubic forces are 30% of the harmonic ones. The strongest bonds set that figure, which says little of a loosely held atom. Over all the modes, most of which carry little heat, the phonons' widths are on average 8.6% of their frequencies. Four-phonon collisions make 14% of the scattering of those that carry the heat.", "Half of the heat is carried by phonons below 35 cm⁻¹, and nine tenths below 95, in a spectrum that reaches 240. Half is carried by free paths of over 5.7 nm, in modes that hold 2.6% of the heat capacity. Half is carried by phonons that are faster than 1.3 km/s, and half by those that live longer than 4.3 ps. These medians follow whichever modes still carry the heat, so more scattering can raise them.", "By frequency, in steps of 20 cm⁻¹ from zero, the shares of the heat are 24, 33, 21, 9, 4, 3 and 3%, with 3% above 140. By branch, counted from the lowest at each wavevector, the first 6 carry 16, 14, 12, 9, 11 and 7%, and the other 30 together 30%.", "These are the 8 modes with the largest shares of the heat on this mesh of 675 wavevectors, each with its number of equivalent wavevectors, its frequency, speed and lifetime, and their joint share: branch 2 at q = (1/15, 0, 0), ×6, 11 cm⁻¹, 2.0 km/s, 22 ps, 3.5%; branch 5 at q = (0, 1/15, 1/3), ×6, 21 cm⁻¹, 2.5 km/s, 16 ps, 3.1%; branch 3 at q = (0, 0, 1/3), ×2, 11 cm⁻¹, 2.3 km/s, 46 ps, 2.6%; branch 1 at q = (1/15, 0, 1/3), ×6, 11 cm⁻¹, 1.2 km/s, 50 ps, 2.4%; branch 1 at q = (1/15, 0, 0), ×6, 11 cm⁻¹, 1.9 km/s, 16 ps, 2.1%; branch 1 at q = (0, 1/15, 1/3), ×6, 13 cm⁻¹, 1.8 km/s, 15 ps, 1.6%; branch 2 at q = (1/15, 0, 1/3), ×6, 11 cm⁻¹, 1.4 km/s, 27 ps, 1.6%; branch 4 at q = (1/15, 0, 0), ×6, 19 cm⁻¹, 1.8 km/s, 12 ps, 1.4%. The modes nearest Γ also stand for the longer waves that the mesh misses, so their shares, and those of the lowest frequencies, depend on the mesh.", "It would be 14% higher without four-phonon scattering, the same with one isotope of each element, and 1% lower by relaxation times, which treat every collision as resisting the flow. Tunnelling between modes gives 31% of it, or 0.23 W/(m K), which is left out of the shares of the heat above. Our own correction for the longest sound waves, which phono3py's mesh samples poorly, gives 6% of the conductivity. In grains of 100 nm, whose walls scatter every phonon, it is 0.66 W/(m K), or 92% as much. That includes 0.22 W/(m K) of tunnelling, which was calculated again with the walls' scattering added to the modes' widths. Of the heat in those grains, tunnelling aside, half is carried below 37 cm⁻¹ and nine tenths below 103, and the lowest three branches carry 39%. Tunnelling isn't calculated again for the mean values without four-phonon scattering and with one isotope of each element, but is held at 0.23 W/(m K).", "By the fitted force constants, the lowest optical mode at Γ is 16 cm⁻¹, moving the atoms mostly perpendicular to c, with 53% of its kinetic energy on Te (18% on Te3 and 13% on Te4) and 45% on Sb (28% on Sb2 and 17% on Sb1); and the lowest mode of the waves that double the cell, at A, is 11 cm⁻¹, moving the atoms mostly perpendicular to c, with 55% of its kinetic energy on Te (36% on Te3 and 18% on Te1) and 45% on Sb (44% on Sb2). Under 40 cm⁻¹ the fit can be off by tens of cm⁻¹, and can hide a weak instability. A mode can be low because its atoms are heavy, so these shares needn't show which atom is held most loosely.", "At 600 K its phonons are strongly damped. Heat then also shifts their frequencies, which is left out, and can change the value by a third or more.", "A separate calculation of its harmonic spectrum, by frozen waves, found no imaginary mode at its own wavevectors."]}, "run_times": {"this_property": ["Drawing of randomly displaced supercells: 1 s on 4 vCPUs (AMD EPYC).", "r²SCAN+rVV10 single point, 92 runs: from 29 s (36 atoms, 18 k-points) to 6.8 min (60 atoms, 12 k-points) on 4 vCPUs, summing to 3.4 h.", "r²SCAN+rVV10 single point, 2 runs (60 atoms, 32 k-points): 5 s each on one H100 GPU.", "r²SCAN DFPT permittivity and Born charges with their ground state (12 atoms, 144 k-points, further k-points of its own for the field's response): 5.0 min on 4 vCPUs (Intel Xeon 6975P-C).", "phono3py and FourPhonon, phonon Boltzmann transport with three-phonon scattering and randomly sampled four-phonon processes, after a fit of force constants to given forces (12 atoms, 675 three-phonon q-points): 7.1 min on 16 vCPUs (AMD EPYC).", "Together these used 16 vCPU-hours and 10 s of an H100."]}}